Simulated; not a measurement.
{"formula": "HfV2F8", "space_group": "C2/m", "property": "altermagnetism and spin splitting", "method": {"name": "r²SCAN+U (U = 1 eV on V)", "program": "dft", "known_error": "Its classing of a given order agreed with a second analysis for all 137 antiferromagnets in our tests, so it is as sure as the calculated order and structure."}, "notes": ["The values leave out spin–orbit coupling.", "The remaining notes are on the crystal's structure and ground state.", "In our tests on five chlorides and bromides, the gap in r²SCAN with a U was up to 1.5 eV too narrow. We have tested no fluoride, whose gap may be several eV too narrow.", "r²SCAN+U can choose the wrong magnetic order, or give one to a crystal that really has none."], "structure": {"cell": {"a": 9.569, "b": 7.087, "c": 4.289, "beta": 93.86}, "sites": [["Hf", "2a", 0, 0, 0], ["V", "4i", 0.3823, 0, 0.7372], ["F", "4i", 0.1667, 0, 0.7446], ["F", "4i", 0.3998, 0, 0.2404], ["F", "8j", 0.0986, 0.2075, 0.246]], "relaxed_in": "r²SCAN+U (U = 1 eV on V)", "starting_structure": "a calculated one from the Alexandria database"}, "values": {"is_altermagnet": false, "largest_spin_moment_within_a_sphere_μB": 2.26}, "ground_state": {"method": "r²SCAN+U", "program": "dft", "energy_above_hull_meV_per_atom": 58, "magnetic_order": "antiferromagnetic"}, "notes_on_the_results": {"notes": ["In the calculated order, spins are opposed in all of the V–V pairs at 3.08 Å and in all at 3.14 Å. The real crystal's pattern can be another.", "It isn't an altermagnet, since an inversion takes one spin's atoms to the other's, which makes the two spins' bands the same at every k-point. None of the orders that were searched is one."]}}